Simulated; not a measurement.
{"series": "As adatoms on bare faces of compounds and semiconductors", "what_changes": "the substrate", "about": "These values are gathered from the members' own records, and the series may have further members that aren't given here. A pair of members is compared in the methods that have both. The methods disagree on it if two put it in opposite orders, each by more than any stated margin, and it's otherwise too close to tell if one is within that margin. Signs are counted likewise. A percentage is null where the mean size is within the margin. Agreement between methods doesn't show that they're right.", "quantities": [{"quantity": "adsorption energy, in eV", "methods_and_checks": ["Plane-wave PAW in the DFT code. Sites and paths were searched on a learned potential that was corrected to each member's first method, and were converged in every semilocal one, while any hybrid's values are single points. An adsorption energy is from the clean slab and the free atom, and is negative where the atom binds. Against 26 measured adsorption energies of metal atoms, nearly all on metals, r²SCAN+rVV10's median error is 26% (0.53 eV; always guessing the measured median gives 15%), and it binds too strongly in 21. That misses our mark of 10%."], "members": [{"member": "bare GaAs(110)", "r²SCAN+rVV10": -1.979, "rev-vdW-DF2": -2.102, "PBEsol": -2.287, "HSE06+D3(BJ)": -2.028}, {"member": "bare InAs(110)", "note": "Its own record lists a doubt.", "r²SCAN+rVV10": -1.947, "rev-vdW-DF2": -2.059, "PBEsol": -2.212, "HSE06+D3(BJ)": -1.969}], "agreement": {"margin": 0.02, "all methods": {"on_each_member's_sign": {"agree": 2, "disagree": 0}, "on_each_pair's_order": {"agree": 1, "disagree": 0}}, "rev-vdW-DF2 against r²SCAN+rVV10": {"on_each_member's_sign": {"agree": 2, "disagree": 0}, "on_each_pair's_order": {"agree": 1, "disagree": 0}, "mean_difference": -0.117, "mean_absolute_difference_as_percent_of_the_mean_size": 6.0, "mean_absolute_difference_in_changes_between_members_as_percent_of_their_mean_size": 34.4}, "PBEsol against r²SCAN+rVV10": {"on_each_member's_sign": {"agree": 2, "disagree": 0}, "on_each_pair's_order": {"agree": 1, "disagree": 0}, "mean_difference": -0.286, "mean_absolute_difference_as_percent_of_the_mean_size": 14.6, "mean_absolute_difference_in_changes_between_members_as_percent_of_their_mean_size": 134.4}, "HSE06+D3(BJ) against r²SCAN+rVV10": {"on_each_member's_sign": {"agree": 2, "disagree": 0}, "on_each_pair's_order": {"agree": 1, "disagree": 0}, "mean_difference": -0.0355, "mean_absolute_difference_as_percent_of_the_mean_size": 1.8, "mean_absolute_difference_in_changes_between_members_as_percent_of_their_mean_size": 84.4}}}]}